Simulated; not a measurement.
{"fragment": "SiH3SiH2", "formula": "Si2H5", "covered_by": "F*, 12 in the cell, or 11.8 a nm²", "face": "Ru(0001)", "about": "Part of a network of reactions for the thermal atomic layer deposition of Ru on itself. The slab was cut from the crystal at rev-vdW-DF2's lattice (a = 2.711, c = 4.276 Å), and is 6.4 Å thick, with its lowest 50% of atoms held. In rev-vdW-DF2's tests of this slab with Cl, CO and an adatom, a finer k-mesh than the energies' moved an energy of adsorption by up to 0.01 eV (0.5%), a wider cell (where the site was the same) by 0.01 eV (0.6%), and more held layers by 0.07 eV (3.3%), where the percentages are of those energies' mean size.", "method": "Plane-wave PAW DFT in our DFT code. rev-vdW-DF2 made the structures and vibrations, from starts that learned potentials proposed, and r²SCAN+rVV10, optB88-vdW and RPBE are single points on those structures. optB88-vdW is close kin to rev-vdW-DF2, so their agreement shows little. RPBE has no dispersion, so it binds large fragments too weakly, to the slab and to each other. A star marks what is adsorbed. Energies are electronic, with no zero-point energy unless they say so. PET-MAD ran with D3 dispersion. The slab is Ru64, with its lowest 32 atoms held, in a cell of 1.02 nm² by 25 Å, with a dipole correction. Its k-mesh is 2×2 shifted for structures and 3×3 shifted for energies, which are extrapolated from a Gaussian smearing of 0.2 eV. Each energy had a search for lower electronic states. rev-vdW-DF2's also tested for a magnet, and the other methods have spin only where it found one. In a bond or a structure the slab's atoms are marked (s) and the layer's (l), and z is from the slab's highest atom under the layer alone. Atoms count as bonded within 1.22 times the sum of their covalent radii plus 0.1 Å, and hollows of different stacking aren't told apart. Wavenumbers are with the slab held still, so by the reduced mass the stretch of a bond to one of its atoms is too low, by up to about half where that atom is much the lighter. The layer is held still too, so the stretch of a heavy atom's bond to one of its light atoms can be several times too low. The layer's copies are spectators, and whatever the equation names is added to them. Every structure has that same count, which stay whole on the slab but are arranged anew, and its energy is taken against the layer alone, as its own search arranged it, which needn't be the lowest way. What is added can squeeze the spectators into the rest of a small cell, which can cost more than on a wide face at this coverage. Only a metal atom that is added, bare or in a complex, may bond to spectators, and not if one of its ligands is their like. Any other bond to one counts as another species, and so as another step. Whether such a layer would form, or last at a process's temperature, isn't tested here.", "the_layer_alone_in_rev-vdW-DF2": {"copies_by_their_bonds": {"F to 3 Ru": 8, "F to 1 Ru": 4}}, "known_errors": ["Against 9 binding energies of H, O and small molecules on Ru, Rh and Ir, derived from measurements, the mean absolute error was 0.33 eV (29% of the mean size) in rev-vdW-DF2, 0.49 (43%) in r²SCAN+rVV10, 0.33 (29%) in optB88-vdW and 0.29 (25%) in RPBE. In rev-vdW-DF2, all of them were too strong. RPBE's error is mostly that of NH₃ and two alkanes, which it binds too weakly or not at all. In rev-vdW-DF2, 7 differences between them of over 0.2 eV (0.61 on average) were 25% off, and 100% had the right sign. So rev-vdW-DF2 missed our pass mark (0.2 eV and 25%, with differences under 50% off and 85% right in sign). Trends between faces are barely tested. No measured case had a halogen, a precursor or a large ligand, or was on Mo or a compound.", "That check is of clean faces. Among spectators only two values were checked, water's binding among O on Ru and CO's barrier to burning among O on Rh (with 0.44 of a layer, against the measured 0.5), and the mean absolute error was 0.18 eV (20% of the mean size) in rev-vdW-DF2, 0.33 (37%) in r²SCAN+rVV10, 0.18 (21%) in optB88-vdW and 0.27 (30%) in RPBE. These are too few for a pass.", "A lower arrangement may exist. A fragment that is no step's reactant has seldom had such a start.", "Of 161 random states and tops on covered faces, a search twice as long from another seed found one lower by over 0.1 eV for 29 (18%), by 1.12 eV at most, and only a higher one for 25. It found one for 1 of the 2 that had none.", "In 14 random cases with no spin in the narrower cells, VASP's r²SCAN+rVV10 gave the saddles' heights over their two ends within 0.008 eV of this program's on average (1.0% of their mean size), and 0.04 eV at worst."], "search": "The learned potential PET-MAD relaxed 72 starts, and then 64 changes to the lowest. Some were set aside, as it bonded to a spectator (34 starts); a spectator rose out of contact with the slab (18 starts). Another learned potential relaxed the lowest again. DFT relaxed 4 of the proposed structures.", "reaction": "2 SiH4(g) → SiH3SiH2* + 1.5 H2(g)", "its_energy_eV": {"covered": {"rev-vdW-DF2": -1.41, "r²SCAN+rVV10": -1.54, "optB88-vdW": -1.24, "RPBE": -0.22, "range": "1.32 eV, 120% of their mean size (0.30 eV without RPBE)", "signs": "agree"}, "clean": {"rev-vdW-DF2": -4.57, "r²SCAN+rVV10": -5.2, "optB88-vdW": -4.14, "RPBE": -3.38}}, "rise_from_the_clean_face_eV": {"rev-vdW-DF2": 3.16, "r²SCAN+rVV10": 3.67, "optB88-vdW": 2.9, "RPBE": 3.16, "range": "0.77 eV, 24% of their mean size (0.77 eV without RPBE)", "signs": "agree"}, "in_rev-vdW-DF2": {"bonded": "Si to 3 Ru; H to 1 Ru (×2)", "bonded_on_the_clean_face": "Si to 3 Ru (×2); H to 1 Ru (×3)", "bonds_to_the_slab_Å": {"Si1–Ru(s)": [2.4, 2.5, 2.5], "H2–Ru(s)": [1.79], "H3–Ru(s)": [1.76]}, "own_bonds_Å": {"Si1–H2": 1.64, "Si1–H3": 1.67, "Si1–Si4": 2.36, "Si4–H5": 1.48, "Si4–H6": 1.49, "Si4–H7": 1.49}, "bader_charge_e": 0.67, "bader_charges_e": {"Si1": 0.94, "H2": -0.43, "H3": -0.4, "Si4": 2.38, "H5": -0.59, "H6": -0.61, "H7": -0.61}, "work_function_eV": {"the_layer_alone": 7.5, "with_it": 6.5}, "wavenumbers_cm-1": "46 59 79 165 182 242 474 494 498 533 656 799 895 897 1209 1223 1502 1524 2180 2207 2216", "to_the_nearest_spectators_Å": ["H2–F(l) 2.31", "H3–F(l) 2.42", "H3–F(l) 2.60"], "structure_Å": "Si1 0.00 0.00 1.87; H2 -1.25 1.04 1.70; H3 1.33 1.00 1.68; Si4 0.10 -0.76 4.10; H5 0.07 -2.24 4.01; H6 1.37 -0.22 4.65; H7 -1.11 -0.20 4.76; Ru(s) 1.34 0.83 -0.07; Ru(s) -1.33 0.84 -0.08; Ru(s) 0.00 -1.48 -0.03; F(l) -3.34 2.02 1.67; F(l) 2.60 3.05 1.86; F(l) 3.92 0.85 1.86"}, "doubts": ["Some of these results are doubtful; see the notes after them."], "notes_on_the_results": {"doubts": ["In rev-vdW-DF2 2 of 4 starts of SiH3SiH2* didn't stay as they were. The lowest of those became SiH3SiH* + H*, 0.84 eV below the given state, which may be short-lived.", "In rev-vdW-DF2 1 of 2 starts of SiH3SiH2* on the clean face didn't stay as they were. The lowest of those became SiH2SiH2* + H*, 0.40 eV below the given state, which may be short-lived."]}, "run_times": ["a search for a fragment's layers with the learned potential PET-MAD (88 atoms): 1,569 s on 16 vCPUs (AMD EPYC).", "anneals by molecular dynamics, and relaxations with a learned potential, and not DFT (76 atoms): 120 s on one shared H100.", "relaxations with a learned potential, and not DFT, 2 runs (76 to 83 atoms): 2 s each on one shared H100.", "rev-vdW-DF2 relaxation of a slab in our DFT code, 8 runs (76 to 83 atoms): 44 to 851 s each on 16 vCPUs (AMD EPYC, Intel Xeon).", "rev-vdW-DF2 single point on a slab in our DFT code, with a search for lower electronic states, 4 runs (76 to 83 atoms): 115 to 921 s each on 16 vCPUs (AMD EPYC, Intel Xeon).", "a search for a fragment's poses with the learned potential PET-MAD (71 atoms): 113 s on 16 vCPUs (AMD EPYC).", "a search for a fragment's poses among spectators with the learned potential PET-MAD (83 atoms): 769 s on 16 vCPUs (Intel Xeon).", "r²SCAN+rVV10 single point on a slab in our DFT code, with a search for lower electronic states, 2 runs (76 to 83 atoms): 130 to 265 s each on 16 vCPUs (AMD EPYC, Intel Xeon).", "optB88-vdW single point on a slab in our DFT code, with a search for lower electronic states, 2 runs (76 to 83 atoms): 75 to 162 s each on 16 vCPUs (AMD EPYC, Intel Xeon).", "RPBE single point on a slab in our DFT code, with a search for lower electronic states, 2 runs (76 to 83 atoms): 38 to 51 s each on 16 vCPUs (AMD EPYC).", "rev-vdW-DF2 force constants of an adsorbate by finite differences in our DFT code, 2 runs (83 atoms): 332 to 759 s each on 16 vCPUs (AMD EPYC, Intel Xeon)."]}